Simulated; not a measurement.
{"formula": "Li6CuB4O10", "space_group": "P-1", "property": "Bader charges", "method": {"name": "r²SCAN+U (U = 3 eV on Cu), with Bader's analysis of the density", "program": "our DFT code", "known_error": "In our tests on over 100 crystals, our DFT code's and VASP's mean charges of an element differed by 0.01 e in the median, and by about 0.3 e at most, in perchlorates, where our DFT code's match a calculation with all the electrons."}, "notes": ["Sites are numbered by element in the order of the structure's list, and are given only where an element's atoms differ by 0.05 e or more.", "A Bader charge is not an oxidation state: in a salt it's usually smaller, and in an alloy it also counts how the atoms share the space.", "Our own script averages the atoms' charges, and gives any maximum of the density on a bond between two like atoms of a non-metal or metalloid to those atoms.", "The remaining notes are on the crystal's structure and ground state.", "In our tests on ten oxides and oxychlorides of divalent Cu, the gap in r²SCAN with a U missed measured ones by 0.4 eV on average, and was from 1.0 too narrow to 0.4 too wide.", "r²SCAN+U can choose the wrong magnetic order, or give one to a crystal that really has none."], "caution": "The crystal's structure or ground state is in some doubt; see the notes after the results.", "values": {"mean_charges_e": {"Li": 0.9, "Cu": 1.23, "B": 2.41, "O": -1.63}, "charges_of_unlike_sites_e": {"O1": -1.56, "O2": -1.68, "O3": -1.68, "O4": -1.54, "O5": -1.68}, "mean_basin_volumes_Å3": {"Li": 3.0, "Cu": 10.3, "B": 1.6, "O": 16.3}}, "structure": {"cell": {"a": 3.283, "b": 6.672, "c": 9.247, "alpha": 78.71, "beta": 90.09, "gamma": 86.66}, "sites": [["Li", "2i", 0.0281, 0.4792, 0.3554], ["Li", "2i", 0.4334, 0.7905, 0.5311], ["Li", "2i", 0.4811, 0.6531, 0.1252], ["Cu", "1a", 0, 0, 0], ["B", "2i", 0.1254, 0.1491, 0.6849], ["B", "2i", 0.3827, 0.7791, 0.7888], ["O", "2i", 0.0282, 0.2024, 0.8156], ["O", "2i", 0.0548, 0.2808, 0.5544], ["O", "2i", 0.3259, 0.9599, 0.6758], ["O", "2i", 0.3412, 0.7895, 0.9314], ["O", "2i", 0.4725, 0.6078, 0.733]], "relaxed_in": "r²SCAN+U (U = 3 eV on Cu)", "starting_structure": "a calculated one from the Materials Project"}, "ground_state": {"method": "r²SCAN+U", "program": "our DFT code", "energy_above_hull_meV_per_atom": 6, "magnetic_order": "ferromagnetic", "kind_of_order_is_decided_in_this_method": false}, "notes_on_the_results": {"notes": ["The remaining notes are on the crystal's structure and ground state.", "The magnetic order is undecided, since the lowest states are too close to rank with confidence.", "The gap depends on the order: in r²SCAN+U and on the same k-points, another state, with opposed spins and no net moment, has a gap that is 0.06 eV wider."]}, "run_times": {"this_property": ["Our DFT code, r²SCAN+U single point with Bader charges (21 atoms, 240 k-points, spin-polarised): 47 s on 16 vCPUs (AMD EPYC)."]}}